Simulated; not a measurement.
{"formula": "Y2FeIn", "space_group": "P4/mmm", "property": "magnetocrystalline anisotropy and orbital moments", "method": {"name": "r²SCAN with spin–orbit coupling, in the projected form, by second variation, summed by tetrahedra", "program": "dft", "known_error": "On 20 ferromagnetic metals in our tests, given their measured structures and orders, it had the measured easy direction for 16 and the anisotropy constant within a factor of two for 10, but another order can reverse its sign. r²SCAN has no unique form for spins that can tilt. On 60 random magnets with small cells, in the DFT code but with smearing, older PAW data and coarser k-meshes, the spin–orbit part in its multicollinear form, which we trust less, differed from the projected form's by a median of 21%, and had the other sign for 6. In the projected form, second variation came within 10% of self-consistent runs for 56 of the 58 of those that had both."}, "notes": ["The anisotropy is for 0 K, and includes the dipolar energy. We haven't tested the orbital moments against measurements.", "The remaining notes are on the crystal's structure and ground state.", "r²SCAN puts the magnetic metals Cr, Fe and Co too low in energy beside many of their compounds, so one that has been made can seem unstable, most of all where that element is among its competing phases.", "r²SCAN can give a metal moments that are too large, or that the real one lacks, and can choose the wrong order."], "structure": {"cell": {"a": 3.54, "c": 7.658}, "sites": [["Y", "2g", 0, 0, 0.2255], ["Fe", "1c", 0.5, 0.5, 0], ["In", "1d", 0.5, 0.5, 0.5]], "relaxed_in": "r²SCAN", "starting_structure": "a guess, made by putting other elements into a structure that a learned potential had relaxed, and scaling its cell"}, "values": {"anisotropy_constant_MJ_per_m3": -1.3, "anisotropy_energy_meV_per_magnetic_atom": -0.78, "easy_plane_at_right_angles_to": "c", "direction_is_clear_of_the_k_point_error": true, "field_that_turns_it_out_of_the_plane_T": 14, "spin_magnetisation_T": 0.24, "orbital_moments_μB": {"spins along c": {"Y": -0.009, "Fe": 0.039, "In": -0.002}, "spins along a": {"Y": -0.004, "Fe": 0.068, "In": -0.003}}}, "ground_state": {"method": "r²SCAN", "program": "dft", "energy_above_hull_meV_per_atom": 168, "magnetic_order": "ferromagnetic"}, "notes_on_the_results": {"notes": ["Spin–orbit coupling is added to the collinear state by second variation. In r²SCAN the spin moments within atomic spheres are Y −0.19, Fe 2.78, In 0.03 μB.", "The spins lie in the plane at right angles to c. Along c they cost 0.78 meV per magnetic atom more, so K = −1.30 MJ/m³, to within about 0.07 from the k-points and how they are summed.", "In meV per magnetic atom, the energy along a less that along c is made of −0.67 from spin–orbit coupling in second variation with smearing, −0.08 from removing the smearing and −0.03 from the dipolar fields between the atoms (without a sample's shape). Half the change in each element's spin–orbit energy is Y −0.04, Fe −0.61, In −0.02. That splits what two elements cause together equally between them, and would add up to the first part if second order were exact.", "Orbital moments are means over a site's atoms, projected on orthogonalised (Löwdin) atomic orbitals, in second variation, and positive where parallel to the atom's spin.", "As a magnet it has no easy axis, and so no magnetic hardness.", "The dipolar part is summed over the spin density of the run without spin–orbit coupling. It leaves out each atom's field on itself, taking an atom to be all the points that lie nearest to it.", "In its projected form, r²SCAN sees the spin density only along the direction that is being tested, so a tilt of the spins away from that direction has no exchange field.", "The finest k-mesh has 3,456 points. The directions' energies are summed on it by tetrahedra, which have no smearing but converge more slowly with the k-mesh. The density, the spin and orbital moments and the elements' shares have a Gaussian smearing of 0.1 eV. The PAW data and the cutoff, of 561 eV, are the defaults of the DFT code."]}, "run_times": {"this_property": ["r²SCAN single point (4 atoms, 432 k-points, spin-polarised): 16 s on 4 vCPUs (Intel Xeon).", "NumPy and SciPy, dipolar sum over the spin density: 2 s on 4 vCPUs (Intel Xeon).", "r²SCAN single point with force-theorem magnetic anisotropy, continued from the converged state (4 atoms, 432 k-points, 3,456-point k-mesh for the non-self-consistent bands, spin-polarised): 72 s on 4 vCPUs (Intel Xeon).", "Together these used 6.0 vCPU-minutes."]}}